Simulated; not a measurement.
{"formula": "Na2PtH6", "space_group": "Fm-3m", "property": "point defect", "of": {"defect": "Ag on Na's site"}, "method": {"name": "r²SCAN supercell at one k-point, searched from several starting structures in PBEsol, corrected for its size, and set against HSE06's band edges", "program": "VASP 6.6.1, with our DFT code for the band edges and the permittivity, and pydefect 0.10.1 for the correction", "known_error": "Twenty-nine levels of Ti to Cu, nearly all in tetrahedral semiconductors, were 0.2 eV from measured ones on average, but both in gaps of over 3.5 eV were 0.8 too high, and localised holes were up to 0.8 eV too deep; formation energies were 0.5 eV off for Schottky and Frenkel pairs, nearly all in halides, and a like calculation of neutral oxygen vacancies was 0.8 eV off; those tests had no 4d or 5d guest."}, "notes": ["The remaining notes are on the crystal's structure and ground state.", "The gap in r²SCAN is typically 20 to 30% too narrow, by our tests.", "With spin–orbit coupling a gap in r²SCAN is usually too narrow, so it needn't be nearer the real one than the gap without."], "caution": "Some of these results are doubtful; see the notes after them.", "structure": {"cell": {"a": 7.266}, "sites": [["Na", "8c", 0.25, 0.25, 0.25], ["Pt", "4a", 0, 0, 0], ["H", "24e", 0.2251, 0, 0]], "relaxed_in": "r²SCAN", "starting_structure": "a calculated one from the Materials Project"}, "values": {"host_band_gap_eV": 4.61, "stable_charges": [4, 2, 1, 0], "transition_levels": [{"charges": "+4/+2", "above_valence_band_eV": 0.3, "below_conduction_band_eV": 4.3}, {"charges": "+2/+1", "above_valence_band_eV": null, "below_conduction_band_eV": null}, {"charges": "+1/0", "above_valence_band_eV": 1.23, "below_conduction_band_eV": 3.37, "kind": "hole localised at the defect"}], "formation_energy_with_fermi_level_at_valence_band_top_eV": {"+4": -0.99, "+3": -0.02, "+2": -0.39, "+1": 0.57, "0": 1.81, "-1": 6.73, "-2": 11.32}, "formation_energy_with_fermi_level_in_mid_gap_eV": 1.81, "growth_for_these_energies": {"chemical_potentials_from_elements_at_0_K_eV": {"Ag": 0.0, "Na": -0.6}, "in_equilibrium_with": ["elemental Ag", "solid Na₂PtH₄ from the Materials Project", "solid NaPt₂ from the Materials Project"]}, "unpaired_electrons": {"+4": 0, "+2": 0, "+1": 1, "0": 0}, "capture_of_a_carrier": {"charge_before": 1, "captures": "electron", "zero_phonon_line_eV": 3.37, "relaxation_energy_eV": 2.4, "mean_phonon_energy_meV": 62, "huang_rhys_factor": null, "classical_barrier_to_nonradiative_capture_eV": 0.1, "emission_peak_if_radiative_eV": null, "emission_width_at_300_K_eV": null}}, "ground_state": {"method": "r²SCAN", "program": "our DFT code", "energy_above_hull_meV_per_atom": 0, "magnetic_order": "none"}, "notes_on_the_results": {"notes": ["Charges from +4 to −2 were calculated, in a supercell of 72 atoms whose images lie 10.3 Å apart. There, at one mean-value k-point, away from Γ, VASP relaxed 27 defect structures with PBEsol, and then, with r²SCAN, the best at each charge that the defect held. A relaxation stops, often at its first step in the second functional, once it is predicted to gain under 4 meV more in the first or 8 meV in the second, and that gain is counted. One that runs out of steps may have up to 50 meV left. The size correction (after Kumagai and Oba) uses a static permittivity of 6.6.", "Aligned by the mean electrostatic potential, HSE06's valence-band top lies 0.38 eV below r²SCAN's, and its conduction-band bottom 0.27 eV above r²SCAN's, whose gap is 3.95 eV with the supercell's settings. These values leave out spin–orbit coupling, which narrows the ground state's gap by 0.15 eV. Unless it is said below, a deep level stays put while those edges move, so its depth changes by that edge's shift.", "The level (+4/+2) takes more than one electron at once (negative U), and there the charge +3 lies 0.67 eV higher. The level (+2/+1) isn't settled, since if the localised hole comes out too deep, it comes out too near the valence band. The crossing (+2/0) doesn't depend on that, and lies 1.10 eV above the valence-band top. At the level (+1/0) the hole is localised on a single Pt (one with 6 H neighbours). Its energy is taken from the orbital that it empties, in the distorted cell with that orbital filled, since r²SCAN would spread it out, and moves with the valence-band top from r²SCAN to HSE06. No negative state was found to be stable in the gap (though the crossing (0/−2) lies only 0.15 eV inside the conduction band).", "At a charge of 0, it has 9 H at 2.01 to 2.70 Å, where Na had 12 H at 2.58 Å (of which 3 H are now 3.30 to 3.34 Å away), and lies 0.8 Å off the site. At a charge of +2, it has 7 H at 1.91 to 2.77 Å, where Na had 12 H at 2.58 Å (of which 5 H are now 2.79 to 3.49 Å away), and lies 0.9 Å off the site, and one H atom has moved 2.2 Å towards the defect's site. At a charge of +4, it has 7 H at 1.87 to 2.64 Å, where Na had 12 H at 2.58 Å (of which 5 H are now 2.83 to 4.05 Å away), and lies 1.4 Å off the site, and 2 H atoms have moved 2.3 to 2.7 Å off their sites, and two H have formed a bond of 0.87 Å. At a charge of +1 the defect has the localised hole. 65% of its orbital is on one Pt, with 10% on one H nearby. The Pt's 6 bonds to H, of 1.63 to 1.67 Å, change by between −0.03 and +0.05 Å. The Pt moves 0.27 Å relative to those neighbours.", "At a charge of −2 it or the atoms near it can rearrange, but the best such structure that was found misses being stable by 0.31 eV where it comes nearest: it has 6 H at 1.98 to 2.02 Å, where Na had 12 H at 2.58 Å (of which 9 H are now 3.93 to 5.47 Å away), and lies 3.1 Å off the site.", "By these energies the crystal can't form from H₂ at 1000 K and 1 bar (−0.71 eV for H), so the growth that needs the least of that gas is taken, whether or not it is the best.", "At a charge of +1 the defect can capture an electron from the conduction-band bottom, which frees 3.37 eV. The atoms then move, by 14.9 amu^½ Å in mass-weighted distance, and give 2.40 eV to phonons, so the emission peaks at 0.97 eV. Of that relaxation, 0.36 eV is the correction for the cell's size, mostly for the ions' polarisation beyond it. The motion and its forces are only those within the cell. By the forces that set off that motion, the phonons' mean energy is 62 meV, and so the Huang–Rhys factor is 39. That makes the band 0.91 eV wide at half its height in the cold, and 0.99 eV at 300 K. The two states' parabolas cross 0.10 eV up, which is the classical barrier to capture without light. Any error in HSE06's gap passes into these energies. Stiff modes rule the phonons' mean energy, and far softer ones the atoms' motion, so that Huang–Rhys factor can't be trusted. This isn't the light of a transition within Ag's own d or f shells, which wasn't calculated. By these energies so much of what the capture frees goes to phonons that it would hardly give light, so its peak and width are only for information. In our tests in GaN, this method's emission peaks were 0.15 to 0.9 eV too low.", "At a charge of +3 at least one starting structure didn't settle, or rearranged the whole cell, and is left out. Where Ag has a partly filled d or f shell, its levels are less sure, since r²SCAN misplaces such a shell.", "By this method a hole also traps itself in the perfect crystal, by 1.07 eV, so no more than the rest of its depth binds it to the defect.", "These numbers aren't settled, and are only for information. Counted from the valence-band top, the runs put the level (+2/+1) at 0.96 eV.", "With the Fermi level less than 0.25 eV above the valence-band top its energy is below zero, so it would form until it had pushed the Fermi level back.", "The size correction reaches 5.6 eV, so the energy at a charge of +4 and +3 is less sure. The level (+4/+2) lies inside r²SCAN's own valence band, and would leave the gap if it moved with that edge to HSE06's. By this method, the last hole at a charge of +4 is bound hardly more deeply, if at all, than one that traps itself in the perfect crystal, which gains 1.07 eV with its self-interaction avoided. So it may belong or pass to the host, and that charge may not be stable. The charge +1 is stable by only 0.14 eV, which is within this method's error, so it may not be stable at all. Each charge's spin was chosen at a k-point that splits degenerate levels, and in PBEsol unless another came close there, so a higher one may be the true one. An electron that might trap itself beside it wasn't sought. Only the nearest neighbours are listed, so longer bonds may be left out. In such a compound of Pt, HSE06's gap may be too wide as well as too narrow, and the levels' depths err with it. The edges' error also passes into the formation energies of charged states, and of those with a shallow or localised carrier."]}, "run_times": {"this_property": ["Our DFT code, r²SCAN single point (9 atoms, 5×5×5 k-mesh): 3 s on 4 vCPUs (Intel Xeon 6975P-C).", "Our DFT code, HSE06 single point with band energies (9 atoms, 4×4×4 k-mesh, bands at 1 k-point): 6 s on 16 vCPUs (Intel Xeon).", "Our DFT code, r²SCAN single point with band energies (9 atoms, 6×6×6 k-mesh, bands at 4 k-points): 5 s on 4 vCPUs (Intel Xeon).", "Our DFT code, r²SCAN DFPT Γ-point phonons, permittivity and Born charges with their ground state (9 atoms, 5×5×5 k-mesh, further k-points of its own for the field's response): 14 s on 4 vCPUs (Intel Xeon).", "pydefect, finite-size charge corrections, 39 runs: 2 to 3 s each on 4 vCPUs (AMD EPYC), summing to 89 s.", "Its runs, timed or not, include those on the perfect crystal, and any on an element, but not those behind its hull of competing phases."]}}